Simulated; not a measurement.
{"series": "Ions by the loss of CO from M(CO)3(CNMe), in the gas", "what_changes": "the central atom, M", "about": "These values are gathered from the members' own records, and the series may have further members that aren't given here. A pair of members is compared in the methods that have both. The methods disagree on it if two put it in opposite orders, each by more than any stated margin, and it's otherwise too close to tell if one is within that margin. Signs are counted likewise. A percentage is null where the mean size is within the margin. Agreement between methods doesn't show that they're right.", "quantities": [{"quantity": "the threshold at 0 K of dissociative ionisation, in eV", "methods_and_checks": ["A threshold is the least energy that an electron has to bring for the parts at rest, with no barrier or resonance calculated, and a negative one means that the step gives out energy. Single points in PySCF, in a triple-zeta basis with diffuse functions (quadruple zeta for CCSD(T)), on ωB97X-D3(BJ) structures, with a shared spin–orbit shift and, unless the value is vertical, zero-point energy. A member may never have been made. Each ion has the lowest form that any start reached. Other isomers weren't searched for, and may lie lower. The check that follows covers only the members that are marked as within it. On 16 measured thresholds of dissociative ionisation (of halomethanes, three hydrides and three carbonyls), ωB97M-V is off by a mean of 0.25 eV (2.1%), which passes the limit of 3% that was set beforehand, as do its trends."], "members": [{"member": "e⁻ + Mo(CO)3(CNMe) → Mo(CO)2(CNMe)⁺ + CO + 2 e⁻", "note": "ωB97M-V lies 0.56 eV outside the other functionals' range for this value, so the main value is unsure. In smaller compounds of transition metals where it did so, CCSD(T) usually lay towards the others. The quartet of Mo(CO)2(CNMe)⁺ lies too close to its doublet to be sure of its spin.", "ωB97M-V": 8.3, "PBE0-D3(BJ)": 8.85, "r²SCAN-D4": 9.04, "B2GP-PLYP-D3(BJ)": 9.0}, {"member": "e⁻ + Fe(CO)3(CNMe) → Fe(CO)2(CNMe)⁺ + CO + 2 e⁻", "note": "The methods disagree on the spin of Fe(CO)3(CNMe): the singlet is lower in B2GP-PLYP-D3(BJ), by up to 1.66 eV. The relaxed Fe(CO)3(CNMe) is taken as the triplet in every method. ωB97M-V lies 0.53 eV outside the other functionals' range for this value, so the main value is unsure. In smaller compounds of transition metals where it did so, CCSD(T) usually lay towards the others. Its own record has more doubts.", "ωB97M-V": 7.01, "PBE0-D3(BJ)": 7.54, "r²SCAN-D4": 8.51, "B2GP-PLYP-D3(BJ)": 7.59}, {"member": "e⁻ + Ru(CO)3(CNMe) → Ru(CO)2(CNMe)⁺ + CO + 2 e⁻", "note": "ωB97M-V lies 0.50 eV outside the other functionals' range for this value, so the main value is unsure. In smaller compounds of transition metals where it did so, CCSD(T) usually lay towards the others.", "ωB97M-V": 7.88, "PBE0-D3(BJ)": 8.38, "r²SCAN-D4": 8.66, "B2GP-PLYP-D3(BJ)": 8.73}, {"member": "e⁻ + Ni(CO)3(CNMe) → Ni(CO)2(CNMe)⁺ + CO + 2 e⁻", "note": "ωB97M-V lies 0.42 eV outside the other functionals' range for this value, so the main value is unsure. In smaller compounds of transition metals where it did so, CCSD(T) usually lay towards the others. The double hybrid lies 1.27 eV outside the other functionals' range for this value. Either side may be wrong, as where one determinant describes a species badly.", "ωB97M-V": 7.47, "PBE0-D3(BJ)": 7.89, "r²SCAN-D4": 8.9, "B2GP-PLYP-D3(BJ)": 10.17}, {"member": "e⁻ + Pt(CO)3(CNMe) → Pt(CO)2(CNMe)⁺ + CO + 2 e⁻", "note": "ωB97M-V lies 0.31 eV outside the other functionals' range for this value, so the main value is unsure. In smaller compounds of transition metals where it did so, CCSD(T) usually lay towards the others.", "ωB97M-V": 7.89, "PBE0-D3(BJ)": 8.2, "r²SCAN-D4": 8.42, "B2GP-PLYP-D3(BJ)": 8.3}], "agreement": {"margin": 0.05, "all methods": {"on_each_member's_sign": {"agree": 5, "disagree": 0}, "on_each_pair's_order": {"agree": 5, "disagree": 4, "too_close_to_tell": 1}}, "PBE0-D3(BJ) against ωB97M-V": {"on_each_member's_sign": {"agree": 5, "disagree": 0}, "on_each_pair's_order": {"agree": 9, "disagree": 0, "too_close_to_tell": 1}, "mean_difference": 0.462, "mean_absolute_difference_as_percent_of_the_mean_size": 6.0, "mean_absolute_difference_in_changes_between_members_as_percent_of_their_mean_size": 19.7}, "r²SCAN-D4 against ωB97M-V": {"on_each_member's_sign": {"agree": 5, "disagree": 0}, "on_each_pair's_order": {"agree": 6, "disagree": 3, "too_close_to_tell": 1}, "mean_difference": 0.996, "mean_absolute_difference_as_percent_of_the_mean_size": 12.9, "mean_absolute_difference_in_changes_between_members_as_percent_of_their_mean_size": 87.7}, "B2GP-PLYP-D3(BJ) against ωB97M-V": {"on_each_member's_sign": {"agree": 5, "disagree": 0}, "on_each_pair's_order": {"agree": 6, "disagree": 3, "too_close_to_tell": 1}, "mean_difference": 1.05, "mean_absolute_difference_as_percent_of_the_mean_size": 13.6, "mean_absolute_difference_in_changes_between_members_as_percent_of_their_mean_size": 161.7}}}, {"quantity": "the threshold at 0 K of dissociative attachment, with the electron on what remains, in eV", "methods_and_checks": ["A threshold is the least energy that an electron has to bring for the parts at rest, with no barrier or resonance calculated, and a negative one means that the step gives out energy. Single points in PySCF, in a triple-zeta basis with diffuse functions (quadruple zeta for CCSD(T)), on ωB97X-D3(BJ) structures, with a shared spin–orbit shift and, unless the value is vertical, zero-point energy. A member may never have been made. Each ion has the lowest form that any start reached. Other isomers weren't searched for, and may lie lower. Thresholds of attachment aren't checked against measurements."], "members": [{"member": "e⁻ + Mo(CO)3(CNMe) → Mo(CO)2(CNMe)⁻ + CO", "ωB97M-V": 0.95, "PBE0-D3(BJ)": 0.95, "r²SCAN-D4": 0.91, "B2GP-PLYP-D3(BJ)": 0.84}, {"member": "e⁻ + Fe(CO)3(CNMe) → Fe(CO)2(CNMe)⁻ + CO", "note": "The methods disagree on the spin of Fe(CO)3(CNMe): the singlet is lower in B2GP-PLYP-D3(BJ), by up to 1.66 eV. The relaxed Fe(CO)3(CNMe) is taken as the triplet in every method. The double hybrid lies 0.86 eV outside the other functionals' range for this value. Either side may be wrong, as where one determinant describes a species badly. Its own record has more doubts.", "ωB97M-V": 0.3, "PBE0-D3(BJ)": 0.24, "r²SCAN-D4": 0.14, "B2GP-PLYP-D3(BJ)": 1.16}, {"member": "e⁻ + Ru(CO)3(CNMe) → Ru(CO)2(CNMe)⁻ + CO", "ωB97M-V": 0.66, "PBE0-D3(BJ)": 0.64, "r²SCAN-D4": 0.48, "B2GP-PLYP-D3(BJ)": 0.57}, {"member": "e⁻ + Ni(CO)3(CNMe) → Ni(CO)2(CNMe)⁻ + CO", "ωB97M-V": 0.55, "PBE0-D3(BJ)": 0.43, "r²SCAN-D4": 0.41, "B2GP-PLYP-D3(BJ)": 1.14}, {"member": "e⁻ + Pt(CO)3(CNMe) → Pt(CO)2(CNMe)⁻ + CO", "ωB97M-V": -0.06, "PBE0-D3(BJ)": -0.18, "r²SCAN-D4": -0.3, "B2GP-PLYP-D3(BJ)": -0.09}], "agreement": {"margin": 0.05, "all methods": {"on_each_member's_sign": {"agree": 5, "disagree": 0}, "on_each_pair's_order": {"agree": 5, "disagree": 4, "too_close_to_tell": 1}}, "PBE0-D3(BJ) against ωB97M-V": {"on_each_member's_sign": {"agree": 5, "disagree": 0}, "on_each_pair's_order": {"agree": 10, "disagree": 0}, "mean_difference": -0.064, "mean_absolute_difference_as_percent_of_the_mean_size": 12.7, "mean_absolute_difference_in_changes_between_members_as_percent_of_their_mean_size": 14.3}, "r²SCAN-D4 against ωB97M-V": {"on_each_member's_sign": {"agree": 5, "disagree": 0}, "on_each_pair's_order": {"agree": 10, "disagree": 0}, "mean_difference": -0.152, "mean_absolute_difference_as_percent_of_the_mean_size": 30.2, "mean_absolute_difference_in_changes_between_members_as_percent_of_their_mean_size": 18.5}, "B2GP-PLYP-D3(BJ) against ωB97M-V": {"on_each_member's_sign": {"agree": 5, "disagree": 0}, "on_each_pair's_order": {"agree": 5, "disagree": 4, "too_close_to_tell": 1}, "mean_difference": 0.244, "mean_absolute_difference_as_percent_of_the_mean_size": 66.7, "mean_absolute_difference_in_changes_between_members_as_percent_of_their_mean_size": 110.1}}}]}